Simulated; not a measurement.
{"subject": "A step of wet etching: the Si–N bond of Si(CH₃)₂(NH₂)–NHSiH₃, attacked in water by HF with HCl, with 3 further water molecules", "context": "The cluster is a free molecule that stands for one site of SiCN, with no lattice to hold it. The etchant is met in HF–HCl cleans. Clusters and etchants are crossed systematically, so this needn't be a workable etch, and one step's rate isn't a film's etch rate.", "cluster_smiles": "C[Si:1](C)(N)[NH:2][SiH3]", "etchant_smiles": "[FH:3].Cl", "numbered_atoms": "1 is the centre, 2 leaves it, and 3 or an atom like it attacks. Protons on N, O, S and halogens are free to move, so the names are of the starting forms.", "total_charge": 0, "method": {"search": "A learned potential (OrbMol-v2), with a correction for the solvent that we fitted to DFT, searched at random for the complexes, intermediates and saddles, with protons passing directly or by way of the other molecules. It kept only paths on which the named etchant breaks the named bond, though a water may bind the centre too, and which leave the cluster's other bonds whole. So an attack by another of the molecules, on another bond or on a capping group may be faster. Most of that search ran on a quicker network that we taught to copy the potential, which then refined the lowest. All structures are closed shells, so no path by way of radicals, or of the solid's own electrons and holes, was searched.", "structures_and_vibrations": "B3LYP-D4 in PySCF, in a C-PCM continuum of water with SMD's radii (but at least 2 Å for metals), then converged the lowest candidates, followed each saddle downhill to both its ends by relaxations in short steps, and gave the vibrations, by differences of its forces. Its basis is def2-SVP on H to F, and def2-TZVP on heavier atoms without the main groups' f functions, with diffuse functions on N, chalcogens and halogens. Every structure, vibration and energy here is from DFT or beyond. ", "energies": "Final energies are single points by PySCF, in the def2-TZVPD basis with density fitting, in SMD's continuum of water at 25 °C, with SMD18's radii for Br and I and at least 2 Å for each metal. Elements past Kr have def2's scalar-relativistic core potentials, and there is no other relativity, no spin–orbit coupling and no counterpoise correction. The second continuum is C-PCM, with 1.2 times the van der Waals radii (1.32 Å for H, and at least 2.4 Å for metals) and no surface tensions. The values in a vacuum are on the same structures. There most ions with two or more negative charges don't bind their last electrons, which only the basis holds in. CCSD(T) is a composite estimate of its basis limit in a vacuum, with ωB97M-V's solvation energy added: Hartree–Fock in quadruple zeta, MP2's correlation extrapolated from triple and quadruple zeta (both by PySCF), and Psi4's DLPNO-CCSD(T) less its local MP2 in triple zeta, with its normal cut-offs, but for a tight one on pairs and looser ones on triples. The bases are jun-cc-pV(n+d)Z for H, B to F and Al to Cl, cc-pwCVnZ for the d block, and aug-cc-pwCVnZ less its highest diffuse shell for the heavier p block, with core potentials from Cu on. The d block's outer cores and the heavier p block's d shells are correlated, and other cores are frozen. On 14 small reactions of ours, the local approximation was 0.014 eV (0.6% of their mean size) from canonical CCSD(T) on average, and at most 0.04 eV (3%), and bound every complex a little too weakly.", "charges_and_bond_orders": "Charges, Wiberg's bond orders (both in intrinsic atomic orbitals) and frontier levels are ωB97M-V's in SMD. Atoms are numbered by their lines in that point's own structure, and angles are in degrees.", "free_energies": "A free energy adds to each method's energy the zero-point and thermal terms of a rigid rotor and harmonic oscillator, with Grimme's free-rotor entropy for soft modes, at 1 mol/L. Each state is the lowest arrangement that was found for it, with no symmetry number or entropy of conformers, so values are for one bond. Changes of conformer and of hydrogen bonds, the moves of protons away from an intermediate's centre or within the reactants' and products' complexes, and a metal's uptake of water are all taken to be fast.", "barriers_and_rates": "The barrier is the largest rise in free energy along the path, from the separate reactants, their complex, or any intermediate that is reached before that rise's top. B3LYP-D4, with estimated thermal terms, judges which minima off the path are so reached. But where such a minimum seemed deep enough to raise the barrier, and its way in lay within about 30 kJ/mol of that top, ωB97M-V at 25 °C settles it for all methods. Every method's barrier is along the path that is lowest by ωB97M-V, which needn't be its own lowest. Rates are Eyring's, with no tunnelling or recrossing. The continuum is that of pure water at 25 °C at every temperature, which is a rough stand-in for a hot or concentrated bath, and its own entropy is counted in the energy. Bringing molecules together costs a gas's entropy here, so a barrier from the separate reactants probably grows too fast with temperature, by roughly 15 kJ/mol in 100 K, and these rates give no reliable activation energy."}, "known_errors": "These calculations missed their check against measurements, in every method. On 31 measured rates of molecules in water, ωB97M-V's barriers are 13 kJ/mol (17%) off on average, which is over a hundredfold in rate. It orders 49 of 53 clearly different pairs of molecules' rates rightly, but its differences are about as far off as the measured ones are large. Against 19 etch rates of Si, Ge and their compounds, each taken as one site's barrier, it's 27 kJ/mol (30%) off, and orders only 16 of 21 clear pairs rightly, so it doesn't predict selectivities. Its 22 activation energies are 30 kJ/mol (51%) too low on average. No molecule tested an oxidation, fluoride's attack on Si, or any bond of Si or Ge but Si–O, and nothing tested HfO₂, ZrO₂, a low-k film or any III–V compound but AlN. For Si–N bonds, ωB97M-V's barriers are 38 kJ/mol (40%) too low on average against six etch rates of silicon nitride, and they wrongly make it faster than silica in dilute HF. In our own tests, three new searches in place of the one, with an earlier and less thorough way of following them up, moved 102 barriers by 4 kJ/mol (6%) on average, 13 of them by over 10, and by at most 26. Converging and vibrating the structures again in a triple-zeta basis on every atom moved 21 smaller cases' barriers by 1.2 kJ/mol (1.4%) on average, and by at most 4. The forces leave out the grid's response. Adding it, on a finer grid, moved 34 structures' free energies by 0.3 kJ/mol on average (0.4% of a typical barrier), and by at most 3.", "separate_reactants": {"about": "The zero of every level is the cluster alone at 1 mol/L, and the etchant together with its waters at 1 mol/L, each in the continuum. That leaves out the coming together of Cl⁻, H₃O⁺ and HF from a dilute bath, whose free energy is +45 kJ/mol by ωB97M-V at 1 mol/L, from three waters round each.", "cluster": {"centre": "Si2", "centre's_charge": 1.62, "centre's_neighbours": [{"atoms": "Si2–N5", "group": "NH(Si), which leaves", "length_ang": 1.748, "bond_order": 0.73, "charge": -1.2, "hydrogen_bonds_accepted": 0}, {"atoms": "Si2–C1", "group": "CH₃", "length_ang": 1.865, "bond_order": 0.81, "charge": -0.91, "angle_from_the_leaving_atom": 110}, {"atoms": "Si2–C3", "group": "CH₃", "length_ang": 1.864, "bond_order": 0.81, "charge": -0.91, "angle_from_the_leaving_atom": 109}, {"atoms": "Si2–N4", "group": "NH₂", "length_ang": 1.728, "bond_order": 0.83, "charge": -1.04, "hydrogen_bonds_accepted": 0, "angle_from_the_leaving_atom": 109}], "highest_filled_eV": -9.219, "lowest_empty_eV": 0.959, "imaginary_modes_counted_as_real_per_cm": ["16i"]}, "etchant_with_its_waters": {"molecules": "Cl⁻ + HF + H₃O⁺ + 2 H₂O", "highest_filled_eV": -9.801, "imaginary_modes_counted_as_real_per_cm": ["38i"]}}, "mechanism": "associative: the centre takes a new group, and the bond breaks afterwards", "lowest_path_found": [{"point": "the reactants' complex", "molecules": "Si₂C₂H₁₃N₂⁺ + HF + Cl⁻ + 3 H₂O", "free_energy_at_25_C_kJ_per_mol": {"ωB97M-V": -46.5, "PBE0-D3(BJ)": -46.4, "r²SCAN-D4": -41.7, "LC-ωPBE-D3(BJ)": -45.9, "ωB97M-V in C-PCM": -50.6}, "energy_without_thermal_terms_by_ωB97M-V_kJ_per_mol": -118.2, "centre": "Si2", "centre's_charge": 1.61, "centre's_neighbours": [{"atoms": "Si2–N5", "group": "NH(Si), which leaves", "length_ang": 1.707, "bond_order": 0.87, "charge": -1.18, "hydrogen_bonds_accepted": 0}, {"atoms": "Si2–C1", "group": "CH₃", "length_ang": 1.847, "bond_order": 0.88, "charge": -0.91, "angle_from_the_leaving_atom": 113}, {"atoms": "Si2–C3", "group": "CH₃", "length_ang": 1.848, "bond_order": 0.87, "charge": -0.91, "angle_from_the_leaving_atom": 113}, {"atoms": "Si2–N4", "group": "NH₃", "length_ang": 1.861, "bond_order": 0.56, "charge": -0.79, "hydrogen_bonds_accepted": 0, "angle_from_the_leaving_atom": 106}]}, {"point": "saddle 1", "what": "Between the two ends of its descents, Si2–F7 forms, H26 moves from O11 to O10, H28 moves from O10 to O9 and H29 moves from F7 to O11.", "unstable_mode_per_cm": "172i", "that_mode_mostly_changes": ["Si2–F7", "F7–H29", "O11–H29"], "free_energy_at_25_C_kJ_per_mol": {"ωB97M-V": -12.6, "PBE0-D3(BJ)": -6.0, "r²SCAN-D4": -9.0, "LC-ωPBE-D3(BJ)": -9.3, "ωB97M-V in C-PCM": -13.0}, "energy_without_thermal_terms_by_ωB97M-V_kJ_per_mol": -91.8, "centre": "Si2", "centre's_charge": 1.59, "centre's_neighbours": [{"atoms": "Si2–N5", "group": "NH(Si), which leaves", "length_ang": 1.743, "bond_order": 0.8, "charge": -1.15, "hydrogen_bonds_accepted": 1}, {"atoms": "Si2–C1", "group": "CH₃", "length_ang": 1.857, "bond_order": 0.85, "charge": -0.9, "angle_from_the_leaving_atom": 117}, {"atoms": "Si2–C3", "group": "CH₃", "length_ang": 1.861, "bond_order": 0.85, "charge": -0.89, "angle_from_the_leaving_atom": 121}, {"atoms": "Si2–N4", "group": "NH₃", "length_ang": 1.905, "bond_order": 0.54, "charge": -0.77, "hydrogen_bonds_accepted": 0, "angle_from_the_leaving_atom": 96}, {"atoms": "Si2–F7", "group": "F", "length_ang": 2.33, "bond_order": 0.14, "charge": -0.58, "hydrogen_bonds_accepted": 1, "angle_from_the_leaving_atom": 79}], "other_changing_bonds": [{"atoms": "F7–H29", "length_ang": 1.165, "bond_order": 0.38}, {"atoms": "O10–H26", "length_ang": 1.554, "bond_order": 0.18}, {"atoms": "O11–H26", "length_ang": 1.025, "bond_order": 0.66}, {"atoms": "O11–H29", "length_ang": 1.182, "bond_order": 0.45}]}, {"point": "intermediate 1", "what": "an adduct", "molecules": "Si₂C₂H₁₃N₂F + Cl⁻ + H₃O⁺ + 2 H₂O", "free_energy_at_25_C_kJ_per_mol": {"ωB97M-V": -39.6, "PBE0-D3(BJ)": -34.3, "r²SCAN-D4": -37.4, "LC-ωPBE-D3(BJ)": -36.3, "ωB97M-V in C-PCM": -39.7}, "energy_without_thermal_terms_by_ωB97M-V_kJ_per_mol": -123.6, "centre": "Si2", "centre's_charge": 1.61, "centre's_neighbours": [{"atoms": "Si2–N5", "group": "NH(Si), which leaves", "length_ang": 1.788, "bond_order": 0.71, "charge": -1.12, "hydrogen_bonds_accepted": 1}, {"atoms": "Si2–C1", "group": "CH₃", "length_ang": 1.876, "bond_order": 0.83, "charge": -0.89, "angle_from_the_leaving_atom": 121}, {"atoms": "Si2–C3", "group": "CH₃", "length_ang": 1.873, "bond_order": 0.83, "charge": -0.9, "angle_from_the_leaving_atom": 119}, {"atoms": "Si2–N4", "group": "NH₃", "length_ang": 2.068, "bond_order": 0.39, "charge": -0.77, "hydrogen_bonds_accepted": 0, "angle_from_the_leaving_atom": 87}, {"atoms": "Si2–F7", "group": "F", "length_ang": 1.786, "bond_order": 0.42, "charge": -0.61, "hydrogen_bonds_accepted": 1, "angle_from_the_leaving_atom": 87}]}, {"point": "saddle 2", "what": "Between the two ends of its descents, H27 moves from O9 to N5.", "unstable_mode_per_cm": "844i", "that_mode_mostly_changes": ["N5–H27", "O9–H27"], "free_energy_at_25_C_kJ_per_mol": {"ωB97M-V": -42.8, "PBE0-D3(BJ)": -39.3, "r²SCAN-D4": -42.8, "LC-ωPBE-D3(BJ)": -41.2, "ωB97M-V in C-PCM": -45.4}, "energy_without_thermal_terms_by_ωB97M-V_kJ_per_mol": -119.4, "note": "By ωB97M-V, with the thermal terms, it lies under a neighbouring minimum, and so is no barrier from that side.", "centre": "Si2", "centre's_charge": 1.62, "centre's_neighbours": [{"atoms": "Si2–N5", "group": "NH(Si), which leaves", "length_ang": 1.818, "bond_order": 0.66, "charge": -1.06, "hydrogen_bonds_accepted": 1}, {"atoms": "Si2–C1", "group": "CH₃", "length_ang": 1.872, "bond_order": 0.84, "charge": -0.89, "angle_from_the_leaving_atom": 120}, {"atoms": "Si2–C3", "group": "CH₃", "length_ang": 1.869, "bond_order": 0.84, "charge": -0.9, "angle_from_the_leaving_atom": 118}, {"atoms": "Si2–N4", "group": "NH₃", "length_ang": 2.057, "bond_order": 0.4, "charge": -0.78, "hydrogen_bonds_accepted": 0, "angle_from_the_leaving_atom": 86}, {"atoms": "Si2–F7", "group": "F", "length_ang": 1.779, "bond_order": 0.43, "charge": -0.61, "hydrogen_bonds_accepted": 1, "angle_from_the_leaving_atom": 87}], "other_changing_bonds": [{"atoms": "N5–H27", "length_ang": 1.35, "bond_order": 0.38}, {"atoms": "O9–H27", "length_ang": 1.177, "bond_order": 0.46}]}, {"point": "intermediate 2", "what": "an adduct", "molecules": "Si₂C₂H₁₄N₂F⁺ + Cl⁻ + 3 H₂O", "free_energy_at_25_C_kJ_per_mol": {"ωB97M-V": -79.6, "PBE0-D3(BJ)": -66.9, "r²SCAN-D4": -68.2, "LC-ωPBE-D3(BJ)": -74.5, "ωB97M-V in C-PCM": -76.3}, "energy_without_thermal_terms_by_ωB97M-V_kJ_per_mol": -157.8, "centre": "Si2", "centre's_charge": 1.64, "centre's_neighbours": [{"atoms": "Si2–N5", "group": "NH₂(Si), which leaves", "length_ang": 1.988, "bond_order": 0.46, "charge": -0.94, "hydrogen_bonds_accepted": 0}, {"atoms": "Si2–C1", "group": "CH₃", "length_ang": 1.863, "bond_order": 0.84, "charge": -0.9, "angle_from_the_leaving_atom": 95}, {"atoms": "Si2–C3", "group": "CH₃", "length_ang": 1.862, "bond_order": 0.84, "charge": -0.9, "angle_from_the_leaving_atom": 93}, {"atoms": "Si2–N4", "group": "NH₃", "length_ang": 2.019, "bond_order": 0.43, "charge": -0.76, "hydrogen_bonds_accepted": 0, "angle_from_the_leaving_atom": 169}, {"atoms": "Si2–F7", "group": "F", "length_ang": 1.67, "bond_order": 0.57, "charge": -0.58, "hydrogen_bonds_accepted": 1, "angle_from_the_leaving_atom": 85}]}, {"point": "saddle 3", "what": "Between the two ends of its descents, Si2–N5 breaks.", "unstable_mode_per_cm": "16i", "that_mode_mostly_changes": ["Si2–N5"], "free_energy_at_25_C_kJ_per_mol": {"ωB97M-V": -65.4, "PBE0-D3(BJ)": -52.8, "r²SCAN-D4": -52.1, "LC-ωPBE-D3(BJ)": -56.5, "ωB97M-V in C-PCM": -67.1}, "energy_without_thermal_terms_by_ωB97M-V_kJ_per_mol": -139.9, "centre": "Si2", "centre's_charge": 1.7, "centre's_neighbours": [{"atoms": "Si2–N5", "group": "NH₂(Si), which leaves", "length_ang": 2.61, "bond_order": 0.15, "charge": -1.0, "hydrogen_bonds_accepted": 0}, {"atoms": "Si2–C1", "group": "CH₃", "length_ang": 1.851, "bond_order": 0.87, "charge": -0.9, "angle_from_the_leaving_atom": 83}, {"atoms": "Si2–C3", "group": "CH₃", "length_ang": 1.851, "bond_order": 0.87, "charge": -0.9, "angle_from_the_leaving_atom": 82}, {"atoms": "Si2–N4", "group": "NH₃", "length_ang": 1.839, "bond_order": 0.61, "charge": -0.79, "hydrogen_bonds_accepted": 0, "angle_from_the_leaving_atom": 76}, {"atoms": "Si2–F7", "group": "F", "length_ang": 1.665, "bond_order": 0.57, "charge": -0.62, "hydrogen_bonds_accepted": 0, "angle_from_the_leaving_atom": 170}]}, {"point": "the products' complex", "molecules": "SiC₂H₁₀NOF + SiH₆N⁺ + Cl⁻ + 2 H₂O", "free_energy_at_25_C_kJ_per_mol": {"ωB97M-V": -103.6, "PBE0-D3(BJ)": -90.9, "r²SCAN-D4": -96.9, "LC-ωPBE-D3(BJ)": -96.6, "ωB97M-V in C-PCM": -103.7}, "energy_without_thermal_terms_by_ωB97M-V_kJ_per_mol": -184.9, "centre": "Si2", "centre's_charge": 1.69, "centre's_neighbours": [{"atoms": "Si2–N5", "group": "NH₃(Si), which leaves", "length_ang": 3.847, "bond_order": 0, "charge": -0.79, "hydrogen_bonds_accepted": 0}, {"atoms": "Si2–C1", "group": "CH₃", "length_ang": 1.873, "bond_order": 0.81, "charge": -0.91}, {"atoms": "Si2–C3", "group": "CH₃", "length_ang": 1.876, "bond_order": 0.8, "charge": -0.91}, {"atoms": "Si2–N4", "group": "NH₃", "length_ang": 2.086, "bond_order": 0.36, "charge": -0.77, "hydrogen_bonds_accepted": 0}, {"atoms": "Si2–F7", "group": "F", "length_ang": 1.758, "bond_order": 0.46, "charge": -0.63, "hydrogen_bonds_accepted": 1}, {"atoms": "Si2–O9", "group": "OH", "length_ang": 1.691, "bond_order": 0.7, "charge": -0.89, "hydrogen_bonds_accepted": 1}]}], "barrier": {"at_25_C_kJ_per_mol": {"ωB97M-V": 33.9, "PBE0-D3(BJ)": 40.4, "r²SCAN-D4": 32.6, "LC-ωPBE-D3(BJ)": 36.6, "ωB97M-V in C-PCM": 37.6}, "range_over_the_methods_kJ_per_mol": 7.8, "that_range_as_percent_of_ωB97M-V's_barrier": 23, "by_ωB97M-V_it_runs": "from the reactants' complex to saddle 1", "its_parts_by_ωB97M-V_kJ_per_mol": {"energy_in_a_vacuum": 75.8, "the_continuum": -49.5, "zero_point_energy": 1.7, "thermal_enthalpy": -5.0, "minus_T_times_entropy": 10.8}, "the_same_rise_by_the_structures'_B3LYP-D4_kJ_per_mol": 44.2}, "rates": [{"celsius": 25, "barrier_by_ωB97M-V_kJ_per_mol": 33.9, "log10_of_the_rate_per_second_with_1_mol_per_L_of_etchant_with_its_parts_together": {"ωB97M-V": 6.9, "PBE0-D3(BJ)": 5.7, "r²SCAN-D4": 7.1, "LC-ωPBE-D3(BJ)": 6.4, "ωB97M-V in C-PCM": 6.2}}, {"celsius": 80, "barrier_by_ωB97M-V_kJ_per_mol": 35.7, "log10_of_the_rate_per_second_with_1_mol_per_L_of_etchant_with_its_parts_together": {"ωB97M-V": 7.6, "PBE0-D3(BJ)": 6.6, "r²SCAN-D4": 7.8, "LC-ωPBE-D3(BJ)": 7.2, "ωB97M-V in C-PCM": 7.0}}], "net_reaction": {"about": "That bond's reaction with the neutral reagent, between separate molecules in the continuum with no explicit water, each at 1 mol/L but for water, which is pure. Against eight measured equilibria, ωB97M-V's net reactions are 28 kJ/mol (109%) too favourable for the four in which HF replaces a borate's OH, and 6 (47%) off on average for the rest. Against the NBS tables (Wagman et al., J. Phys. Chem. Ref. Data 11, Suppl. 2, 1982), ωB97M-V in SMD hydrates a lone HF 14 kJ/mol (43%) too weakly, and a water 4 kJ/mol (16%) too strongly, which by itself makes the side with HF too high.", "smiles": "C[Si](C)(N)N[SiH3] + F >> C[Si](C)(N)F + N[SiH3]", "free_energy_at_25_C_kJ_per_mol": {"ωB97M-V": -88.2, "PBE0-D3(BJ)": -82.3, "r²SCAN-D4": -91.3, "LC-ωPBE-D3(BJ)": -82.8, "CCSD(T)": -85.4, "ωB97M-V in C-PCM": -88.5}, "energy_without_thermal_terms_by_ωB97M-V_kJ_per_mol": -84.2}, "other_saddles_or_held_points": {"about": "These are the structures' own B3LYP-D4 energies, with no thermal terms, above the reactants' complex. None is on the paths above.", "list": [{"between": ["the reactants' complex", "intermediate 2"], "is_a_saddle": true, "energy_kJ_per_mol": 48.8, "changing_bonds_ang": ["Si–F 2.54"]}]}, "starts_in_the_search": 11224, "doubts": ["Some of these results are doubtful; see the notes after them."], "series": ["Si–NHSiH₃, with NH₂ or CH₃ on the centre, in which what changes is the number of CH₃ groups on the centre", "Si(CH₃)₂(NH₂)–NHSiH₃ with each etchant"], "structures_ang": {"the separate cluster": ["C 0.897 -0.432 -1.919", "Si -0.226 0.006 -0.495", "C -1.504 1.267 -0.995", "N -1.025 -1.435 0.025", "N 0.718 0.642 0.831", "Si 0.964 -0.075 2.375", "H 0.323 -0.764 -2.800", "H 1.501 0.442 -2.215", "H 1.592 -1.239 -1.634", "H -2.058 0.946 -1.892", "H -2.231 1.432 -0.182", "H -1.025 2.236 -1.218", "H -0.502 -2.303 0.130", "H -1.777 -1.390 0.711", "H 1.195 1.532 0.678", "H 1.566 -1.434 2.292", "H 1.887 0.795 3.150", "H -0.295 -0.225 3.157"], "the reactants' complex": ["C 2.786 -0.828 -1.398", "Si 1.598 0.238 -0.468", "C 2.198 1.932 -0.040", "N 1.441 -0.597 1.188", "N 0.036 0.243 -1.157", "Si -0.693 -0.766 -2.361", "F -0.333 -2.836 1.089", "Cl -0.572 1.036 3.090", "O -1.790 2.072 0.403", "O -3.397 -0.090 -0.076", "O -2.092 -1.416 1.873", "H 2.962 -0.423 -2.407", "H 3.752 -0.861 -0.868", "H 2.414 -1.860 -1.500", "H 3.118 1.881 0.565", "H 2.419 2.498 -0.959", "H 1.436 2.484 0.532", "H 2.348 -0.747 1.647", "H 0.858 -0.036 1.849", "H -0.603 0.936 -0.747", "H -1.720 0.021 -3.087", "H -1.349 -1.979 -1.807", "H 0.351 -1.217 -3.312", "H -4.320 0.084 0.161", "H -2.096 2.990 0.450", "H -1.117 -2.227 1.410", "H -1.418 1.867 1.295", "H -2.928 0.771 0.053", "H -2.609 -0.994 1.131", "H 0.973 -1.521 1.118", "H -1.651 -0.657 2.331"], "saddle 1": ["C 1.951 1.667 1.531", "Si 0.629 1.008 0.406", "C 1.155 0.487 -1.301", "N -0.194 2.658 -0.072", "N -0.791 0.323 1.151", "Si -0.896 -0.980 2.307", "F 1.392 -1.121 0.967", "Cl -2.329 2.227 -2.427", "O -2.387 -0.613 -1.122", "O -0.866 -2.577 -2.134", "O 1.152 -2.887 -0.560", "H 1.499 2.272 2.334", "H 2.632 2.319 0.959", "H 2.543 0.864 1.989", "H 1.281 1.368 -1.949", "H 0.402 -0.168 -1.763", "H 2.109 -0.056 -1.269", "H -0.642 3.137 0.719", "H 0.493 3.319 -0.453", "H -1.529 1.011 1.315", "H 0.133 -0.944 3.374", "H -0.918 -2.320 1.678", "H -2.218 -0.787 2.964", "H -0.560 -2.324 -3.019", "H -1.860 -0.378 -0.325", "H 0.346 -2.752 -1.177", "H -2.415 0.237 -1.626", "H -1.440 -1.821 -1.823", "H 1.258 -1.995 0.209", "H -0.924 2.540 -0.814", "H 0.995 -3.711 -0.069"], "intermediate 1": ["C -0.051 0.572 -1.743", "Si -0.759 -0.688 -0.547", "C -1.885 -2.049 -1.169", "N -2.401 0.552 -0.340", "N -0.523 -0.513 1.217", "Si 0.375 -1.701 2.147", "F 0.715 -1.696 -0.562", "Cl -1.442 3.665 0.650", "O 0.669 1.843 1.604", "O 3.190 -0.615 -0.591", "O 2.765 1.932 0.180", "H 0.176 1.515 -1.220", "H 0.869 0.220 -2.229", "H -0.788 0.808 -2.527", "H -2.559 -2.380 -0.361", "H -1.324 -2.926 -1.523", "H -2.519 -1.686 -1.994", "H -2.868 0.677 -1.242", "H -3.113 0.187 0.301", "H -1.364 -0.225 1.722", "H 0.009 -1.468 3.569", "H 0.033 -3.105 1.813", "H 1.835 -1.502 2.008", "H 2.938 1.006 -0.148", "H -0.021 2.520 1.274", "H 2.302 -1.038 -0.614", "H 0.245 0.907 1.449", "H 3.524 -0.680 -1.499", "H 2.612 2.463 -0.618", "H -2.156 1.500 -0.008", "H 1.516 1.906 1.002"], "saddle 2": ["C -0.041 0.593 -1.761", "Si -0.754 -0.658 -0.564", "C -1.873 -2.048 -1.120", "N -2.391 0.569 -0.360", "N -0.507 -0.440 1.223", "Si 0.382 -1.674 2.147", "F 0.721 -1.653 -0.547", "Cl -1.519 3.650 0.671", "O 0.628 1.780 1.624", "O 3.231 -0.639 -0.624", "O 2.799 1.921 0.175", "H 0.191 1.533 -1.235", "H 0.877 0.235 -2.246", "H -0.779 0.835 -2.543", "H -2.499 -2.385 -0.275", "H -1.308 -2.914 -1.491", "H -2.556 -1.708 -1.915", "H -2.853 0.689 -1.266", "H -3.107 0.203 0.276", "H -1.384 -0.229 1.710", "H 0.021 -1.437 3.567", "H -0.017 -3.049 1.780", "H 1.836 -1.479 1.985", "H 2.976 1.004 -0.164", "H -0.036 2.469 1.310", "H 2.336 -1.043 -0.638", "H 0.130 0.734 1.419", "H 3.550 -0.705 -1.537", "H 2.645 2.459 -0.617", "H -2.155 1.522 -0.029", "H 1.456 1.864 1.043"], "intermediate 2": ["C -1.543 -1.489 -1.365", "Si -1.223 -0.078 -0.190", "C -0.848 -0.328 1.617", "N -3.199 0.110 0.178", "N 0.696 0.109 -0.676", "Si 1.137 0.794 -2.273", "F -1.381 1.481 -0.766", "Cl 2.590 1.984 1.220", "O 1.983 -2.410 0.034", "O -0.058 3.645 0.642", "O 3.015 -0.983 2.151", "H -1.998 -1.104 -2.293", "H -0.630 -2.038 -1.637", "H -2.257 -2.200 -0.919", "H -0.719 0.656 2.099", "H -1.662 -0.854 2.138", "H 0.085 -0.892 1.760", "H -3.397 0.874 0.832", "H -3.602 -0.739 0.587", "H 1.174 0.698 0.036", "H 0.175 0.291 -3.276", "H 2.507 0.345 -2.610", "H 1.082 2.264 -2.172", "H -3.735 0.311 -0.673", "H 2.869 -0.037 1.909", "H 2.727 -2.680 -0.525", "H 2.397 -1.955 0.809", "H 0.770 3.156 0.849", "H -0.574 3.013 0.115", "H 1.133 -0.827 -0.550", "H 2.485 -1.117 2.952"], "saddle 3": ["C 0.987 2.500 -1.216", "Si -0.492 1.857 -0.309", "C -1.907 0.967 -1.104", "N -0.119 1.297 1.403", "N 0.692 -0.443 -0.653", "Si 1.292 -0.846 -2.244", "F -1.241 3.260 0.187", "Cl 2.883 0.252 1.799", "O 1.137 -1.999 3.097", "O -1.703 -2.418 -0.274", "O -1.325 -1.117 2.180", "H 0.985 3.601 -1.208", "H 0.972 2.167 -2.265", "H 1.923 2.147 -0.759", "H -2.405 0.317 -0.367", "H -1.592 0.344 -1.951", "H -2.644 1.703 -1.461", "H -0.638 0.420 1.673", "H 0.892 1.078 1.559", "H -0.029 -1.097 -0.332", "H 1.544 -2.302 -2.415", "H 2.561 -0.113 -2.454", "H 0.297 -0.432 -3.262", "H -0.376 2.017 2.089", "H -2.424 -2.047 -0.808", "H 1.423 -2.850 2.733", "H 1.747 -1.334 2.693", "H -1.524 -1.608 1.353", "H -1.874 -3.372 -0.253", "H -0.487 -1.515 2.515", "H 1.443 -0.430 0.051"], "the products' complex": ["C -2.894 1.023 -1.482", "Si -1.511 0.548 -0.311", "C -1.555 1.060 1.492", "N -0.597 2.372 -0.744", "N 2.192 0.086 0.623", "Si 3.676 0.266 -0.415", "F -2.113 -1.076 -0.012", "Cl 2.079 -2.911 1.574", "O -0.067 -0.072 -0.935", "O 0.503 -2.743 -1.157", "O -1.085 -2.568 2.080", "H -3.733 0.312 -1.446", "H -2.517 1.054 -2.519", "H -3.281 2.028 -1.247", "H -2.227 0.425 2.087", "H -1.873 2.108 1.611", "H -0.544 0.975 1.926", "H 0.282 2.491 -0.232", "H -0.365 2.450 -1.739", "H 2.168 -0.858 1.087", "H 3.581 -0.814 -1.413", "H 4.839 0.118 0.480", "H 3.594 1.609 -1.020", "H 2.112 0.797 1.362", "H -0.011 -1.055 -1.019", "H 1.012 -2.882 -0.324", "H -1.416 -2.044 1.323", "H 1.309 0.129 0.040", "H -0.250 -3.350 -1.085", "H -1.185 3.177 -0.511", "H -0.121 -2.653 1.926"]}, "notes_on_the_results": {"doubts": ["For saddle 3: the surface is so flat that the vibrations don't confirm it as a saddle."]}, "run_times": ["search by a learned potential (OrbMol-v2) plus a model of solvation (31 atoms): 926 s on 32 vCPUs (Intel Xeon).", "convergence of saddles, with the descents to their ends, by B3LYP-D4 in C-PCM water, in PySCF, 4 runs (31 atoms): 687 to 959 s each on 8 vCPUs (AMD EPYC, Intel Xeon).", "relaxation of the lowest candidates by B3LYP-D4 in C-PCM water, in PySCF, 5 runs (31 atoms): 57 to 684 s each on 8 vCPUs (AMD EPYC, Intel Xeon).", "vibrations by B3LYP-D4 in C-PCM water, in PySCF, 7 runs (31 atoms): 650 to 1,247 s each on 32 vCPUs (AMD EPYC, Intel Xeon).", "def2-TZVPD single points in PySCF, in four functionals in SMD water, and in ωB97M-V also in C-PCM and a vacuum, 13 runs (2 to 31 atoms): 11 to 1,454 s each on 4 vCPUs (AMD EPYC, Intel Xeon).", "search by a learned potential (OrbMol-v2) plus a model of solvation, 3 runs (13 to 18 atoms): 31 to 255 s each on 16 vCPUs (AMD EPYC, Intel Xeon).", "relaxation of the lowest candidates by B3LYP-D4 in C-PCM water, in PySCF, 5 runs (2 to 18 atoms): 12 to 258 s each on 4 vCPUs (AMD EPYC, Intel Xeon).", "vibrations by B3LYP-D4 in C-PCM water, in PySCF (18 atoms): 185 s on 16 vCPUs (Intel Xeon).", "vibrations by B3LYP-D4 in C-PCM water, in PySCF, 4 runs (2 to 13 atoms): 7 to 166 s each on 4 vCPUs (AMD EPYC).", "search by a learned potential (OrbMol-v2) plus a model of solvation, 2 runs (2 to 7 atoms): 11 to 22 s each on 4 vCPUs (AMD EPYC)."]}